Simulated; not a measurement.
{"material": "YGa on 6H-SiC(0001)", "family": "contacts to silicon carbide", "design": {"semiconductor": "6H-SiC", "face": "(0001)", "contact": "YGa"}, "name": "YGa on 6H-SiC(0001)", "semiconductor": "6H-SiC", "semiconductor_face": "(0001)", "contact": "YGa", "contact_structure": "relaxed from COD 2310244", "contact_space_group": "Cmcm", "spin": "none, so any magnetic order is left out", "terminating_element": null, "segregated_element": null, "method": "Periodic cells of alternating semiconductor and contact, each with two interfaces and its own orientation of the contact, which takes the strain. The learned potential PET-MAD chose each cell's endings and arrangement. Our DFT code then relaxed all but the semiconductor's middle in r²SCAN (PAW, 480 eV). A barrier joins r²SCAN's Fermi level to the bulk's HSE06 band edges through the electrostatic potential in that middle, with spin–orbit coupling in the valence edge. It is the named face's, and the interface energy is the mean of that face's and the opposite one's. The interface energy is against the bulk semiconductor and the strained contact, whose strain energy is the learned potential's, at the chemical potentials given, which are in the middle of any range that is left free, and against the pure element for any added atoms. That with no reservoir has each cell at the potentials that favour it least, of those that the two crystals allow. A relaxation has settled once its forces are under 0.12 eV/Å and the next step promises under 0.03 eV, or once they are under 0.35 eV/Å and two steps have gained under 0.03 eV.", "check_against_measurements": {"summary": "This method failed its comparison with measurements on such contacts. Against 8 published barriers of cleanly laid or reacted contacts on bare 6H-SiC, it was 0.39 eV off (root mean square), and 0.18 eV too high on average. Seven more, on oxygen-covered 3C-SiC, were 0.71 eV too low. Over all 15, the difference between two contacts was 0.51 eV off, which is worse than the 0.41 eV of predicting none, and had the right sign in only 12 of 23 pairs that differ by 0.2 eV or more. Most compounds, and interface energies, are unchecked. The calculated gaps are 0.11 to 0.14 eV under the measured ones in Hara's thesis (Kyoto University). So these values are this method's, and aren't known to be a real contact's.", "properties": {}}, "notes": ["on this polar face the barrier is rough, as the potential's slope in the semiconductor's middle is followed in a straight line to the face", "every interface is clean and at 0 K; the search lets the outer 3 to 4 Å of each crystal mix, which for a reactive metal can take up most or all of the contact, as that may be only 11 Å thick", "the search is short and can miss the lowest arrangement, and the barriers have no image lowering or band bending", "the k-mesh is shifted to leave out the zone's centre, so states at a band's very edge aren't sampled; a negative barrier means that the Fermi level lies in the band, and its size is rough", "VASP supplied the band edges' small steps from the k-mesh to the true extrema, and the spin–orbit shift", "the search could add or remove outer atoms, so the element that meets the contact needn't be the one that usually ends this face"], "electron_barrier_eV": 0.99, "hole_barrier_eV": 1.92, "hse06_band_gap_eV": 2.91, "interface_energy_J_per_m2": 1.55, "interface_energy_with_no_reservoir_J_per_m2": 1.95, "values_are": "means over the cells", "cells_without_a_result": 0, "barrier_standard_error_eV": 0.16, "barrier_standard_error_is": "from the 0.27 eV by which such a contact's cells usually scatter", "chemical_potentials_against_the_elements_eV": {"Si": -0.36, "C": -0.36, "Y": -0.78, "Ga": -0.78}, "cells": [{"contact_face": "(111)", "contact_strains_percent": [3.5, -5.2], "area_angstrom2": 65.6, "formula": "C72Ga17Si73Y20", "electron_barrier_eV": 1.12, "hole_barrier_eV": 1.79, "interface_energy_J_per_m2": 1.44, "rough_electron_barrier_at_the_opposite_face_eV": 1.6, "k_mesh": [4, 4, 1], "largest_force_eV_per_angstrom": 0.109, "relaxation_settled": true, "thickest_mixed_layer_angstrom": 0.1, "contact_atoms": 37, "contact_atoms_over_3.6_angstrom_from_the_semiconductors": 23, "structure_from_the_learned_potential": {"lattice_angstrom": [[-6.153, 0.0, 0.0], [3.077, -10.658, 0.0], [2.677, 0.753, 36.713]], "species": ["Y", "Y", "Ga", "Ga", "Ga", "Y", "Y", "Ga", "Y", "Y", "C", "C", "C", "C", "C", "C", "C", "C", "Si", "Si", "Si", "Si", "Si", "Si", "Si", "Si", "C", "C", "C", "C", "C", "C", "C", "C", "Si", "Si", "Si", "Si", "Si", "Si", "Si", "Si", "C", "C", "C", "C", "C", "C", "C", "C", "Si", "Si", "Si", "Si", "Si", "Si", "Si", "Si", "C", "C", "C", "C", "C", "C", "C", "C", "Si", "Si", "Si", "Si", "Si", "Si", "Si", "Si", "C", "C", "C", "C", "C", "C", "C", "C", "Si", "Si", "Si", "Si", "Si", "Si", "Si", "Si", "C", "C", "C", "C", "C", "C", "C", "C", "Si", "Si", "Si", "Si", "Si", "Si", "Si", "Si", "C", "C", "C", "C", "C", "C", "C", "C", "Si", "Si", "Si", "Si", "Si", "Si", "Si", "Si", "C", "C", "C", "C", "C", "C", "C", "C", "Si", "Si", "Si", "Si", "Si", "Si", "Si", "Si", "C", "C", "C", "C", "C", "C", "C", "C", "Si", "Si", "Si", "Si", "Si", "Si", "Si", "Si", "Ga", "Si", "Y", "Y", "Y", "Y", "Ga", "Ga", "Ga", "Ga", "Y", "Y", "Y", "Y", "Ga", "Ga", "Ga", "Ga", "Y", "Y", "Y", "Y", "Ga", "Ga", "Ga", "Ga", "Y", "Y"], "cartesian_positions_angstrom": [[-3.719, -3.335, -14.88], [-2.404, -8.688, -14.862], [-0.608, -3.952, -14.602], [0.547, -9.185, -14.495], [2.025, -10.462, -12.668], [-1.671, -6.026, -12.477], [-4.139, -0.451, -12.419], [-4.505, -4.445, -12.402], [1.448, -7.74, -12.113], [-1.412, -2.656, -12.076], [1.553, -9.736, -10.522], [-3.063, -7.08, -10.448], [-3.073, -1.77, -10.424], [-1.55, -4.456, -10.422], [-0.043, -7.086, -10.421], [-1.521, -9.848, -10.399], [0.004, -1.782, -10.369], [-4.641, -4.444, -10.344], [-3.01, -8.902, -9.863], [-0.05, -8.906, -9.833], [-1.54, -0.844, -9.792], [-3.1, -3.553, -9.783], [0.0, -3.57, -9.741], [1.529, -6.191, -9.736], [-1.549, -6.212, -9.706], [-4.628, -0.932, -9.704], [-3.076, -8.883, -7.922], [0.011, -8.885, -7.91], [-1.54, -0.872, -7.884], [-3.081, -3.55, -7.874], [1.535, -6.22, -7.855], [-0.009, -3.557, -7.848], [-1.544, -6.216, -7.837], [-4.612, -0.899, -7.828], [1.545, -8.005, -7.263], [-1.538, -8.009, -7.258], [-1.545, -2.654, -7.247], [-3.079, -10.65, -7.249], [0.004, -10.652, -7.242], [-3.083, -5.322, -7.226], [-4.618, -2.673, -7.221], [-0.002, -5.329, -7.218], [-1.538, -8.0, -5.356], [-3.079, -5.327, -5.337], [-4.617, -2.668, -5.331], [1.54, -7.996, -5.357], [-0.002, -5.331, -5.332], [-1.542, -2.659, -5.347], [-3.076, 0.003, -5.345], [-0.002, 0.003, -5.349], [-3.077, -8.883, -4.724], [1.538, -6.221, -4.72], [-0.005, -3.551, -4.718], [0.002, -8.882, -4.724], [-1.541, -6.222, -4.721], [-3.076, -3.551, -4.717], [-4.616, -0.886, -4.723], [-1.539, -0.884, -4.722], [-3.077, -8.882, -2.831], [1.538, -6.217, -2.831], [0.0, -3.553, -2.831], [0.0, -8.882, -2.831], [-1.538, -6.217, -2.831], [-3.077, -3.553, -2.831], [-4.615, -0.888, -2.831], [-1.538, -0.888, -2.831], [1.538, -9.77, -2.204], [0.0, -7.105, -2.204], [-1.538, -4.441, -2.204], [-1.538, -9.77, -2.204], [-3.077, -7.105, -2.204], [-4.615, -4.441, -2.204], [0.0, -1.776, -2.204], [-3.077, -1.776, -2.204], [1.538, -9.77, -0.317], [0.0, -7.105, -0.317], [-1.538, -4.441, -0.317], [-1.538, -9.77, -0.317], [-3.077, -7.105, -0.317], [-4.615, -4.441, -0.317], [0.0, -1.776, -0.317], [-3.077, -1.776, -0.317], [-1.538, -7.993, 0.314], [-3.077, -5.329, 0.314], [-4.615, -2.664, 0.314], [1.538, -7.993, 0.314], [0.0, -5.329, 0.314], [-1.538, -2.664, 0.314], [-3.077, 0.0, 0.314], [0.0, 0.0, 0.314], [-1.538, -7.993, 2.206], [-3.077, -5.329, 2.206], [-4.615, -2.664, 2.206], [1.538, -7.993, 2.206], [0.0, -5.329, 2.206], [-1.538, -2.664, 2.206], [-3.077, 0.0, 2.206], [0.0, 0.0, 2.206], [1.538, -9.77, 2.831], [0.0, -7.105, 2.831], [-1.538, -4.441, 2.831], [-1.538, -9.77, 2.831], [-3.077, -7.105, 2.831], [-4.615, -4.441, 2.831], [0.0, -1.776, 2.831], [-3.077, -1.776, 2.831], [1.535, -9.775, 4.72], [-0.001, -7.102, 4.726], [-1.535, -4.44, 4.714], [-1.542, -9.764, 4.722], [-3.081, -7.106, 4.724], [-4.61, -4.44, 4.732], [0.002, -1.778, 4.721], [-3.074, -1.775, 4.726], [-3.09, -8.884, 5.346], [1.539, -6.219, 5.359], [-0.002, -3.555, 5.346], [0.002, -8.88, 5.343], [-1.544, -6.212, 5.342], [-3.063, -3.553, 5.348], [-4.616, -0.882, 5.338], [-1.533, -0.892, 5.351], [-4.614, -0.876, 7.225], [0.002, -8.88, 7.233], [-1.556, -6.21, 7.23], [0.0, -3.558, 7.239], [-3.104, -8.884, 7.243], [-3.048, -3.546, 7.245], [-1.525, -0.892, 7.257], [1.536, -6.217, 7.269], [-4.602, -2.664, 7.81], [-1.555, -7.996, 7.817], [-3.07, -0.001, 7.848], [-0.018, -5.338, 7.868], [-6.146, 0.007, 7.879], [-3.081, -5.314, 7.889], [1.521, -7.992, 7.907], [-1.513, -2.658, 7.904], [-1.576, -8.006, 9.664], [-4.588, -2.68, 9.66], [-3.071, -0.017, 9.739], [-0.046, -5.358, 9.764], [-3.057, -10.642, 9.816], [-3.092, -5.296, 9.822], [1.498, -7.996, 9.868], [-1.481, -2.635, 9.875], [-4.589, -0.941, 10.356], [0.105, -3.606, 10.38], [-0.115, -8.923, 10.394], [-1.58, -6.277, 10.396], [-3.073, -3.48, 10.426], [-3.056, -8.85, 10.436], [1.498, -6.171, 10.447], [-1.534, -0.816, 10.462], [-3.957, -2.004, 12.54], [-1.951, -7.139, 12.595], [1.143, -7.868, 12.729], [-0.929, -2.686, 12.803], [-2.107, -10.072, 13.114], [-3.832, -4.831, 13.183], [-2.129, -0.087, 13.216], [-0.623, -5.398, 13.692], [-0.702, -1.186, 15.305], [0.858, -6.539, 15.415], [-3.793, -1.85, 15.468], [-2.273, -7.175, 15.498], [0.769, -9.413, 16.106], [-0.74, -4.021, 16.266], [-3.833, -4.655, 16.368], [-2.294, -10.004, 16.281], [-2.387, -5.808, 18.219], [-3.976, -0.474, 18.184], [-0.878, -1.058, 18.37], [0.688, -6.444, 18.404], [-2.514, -8.646, 19.089], [-3.953, -3.29, 19.079], [-0.862, -3.954, 19.246], [0.518, -9.283, 19.219], [0.577, -5.109, 21.131], [1.931, -10.363, 21.116], [-4.253, -0.321, 21.365], [-2.556, -5.673, 21.251]]}, "structure_relaxed_in_r2scan": {"lattice_angstrom": [[-6.153, 0.0, 0.0], [3.077, -10.658, 0.0], [2.566, 0.891, 36.709]], "species": ["Y", "Y", "Ga", "Ga", "Ga", "Y", "Y", "Ga", "Y", "Y", "C", "C", "C", "C", "C", "C", "C", "C", "Si", "Si", "Si", "Si", "Si", "Si", "Si", "Si", "C", "C", "C", "C", "C", "C", "C", "C", "Si", "Si", "Si", "Si", "Si", "Si", "Si", "Si", "C", "C", "C", "C", "C", "C", "C", "C", "Si", "Si", "Si", "Si", "Si", "Si", "Si", "Si", "C", "C", "C", "C", "C", "C", "C", "C", "Si", "Si", "Si", "Si", "Si", "Si", "Si", "Si", "C", "C", "C", "C", "C", "C", "C", "C", "Si", "Si", "Si", "Si", "Si", "Si", "Si", "Si", "C", "C", "C", "C", "C", "C", "C", "C", "Si", "Si", "Si", "Si", "Si", "Si", "Si", "Si", "C", "C", "C", "C", "C", "C", "C", "C", "Si", "Si", "Si", "Si", "Si", "Si", "Si", "Si", "C", "C", "C", "C", "C", "C", "C", "C", "Si", "Si", "Si", "Si", "Si", "Si", "Si", "Si", "C", "C", "C", "C", "C", "C", "C", "C", "Si", "Si", "Si", "Si", "Si", "Si", "Si", "Si", "Ga", "Si", "Y", "Y", "Y", "Y", "Ga", "Ga", "Ga", "Ga", "Y", "Y", "Y", "Y", "Ga", "Ga", "Ga", "Ga", "Y", "Y", "Y", "Y", "Ga", "Ga", "Ga", "Ga", "Y", "Y"], "cartesian_positions_angstrom": [[-3.608, -3.42, -14.923], [-2.372, -8.794, -14.905], [-0.508, -4.064, -14.528], [0.613, -9.216, -14.538], [2.012, -10.505, -12.725], [-1.668, -6.068, -12.426], [-4.182, -0.506, -12.411], [-4.507, -4.303, -12.417], [1.447, -7.797, -12.074], [-1.441, -2.674, -12.033], [1.555, -9.744, -10.518], [-3.062, -7.073, -10.453], [-3.075, -1.761, -10.418], [-1.552, -4.461, -10.412], [-0.055, -7.079, -10.426], [-1.526, -9.839, -10.398], [0.012, -1.776, -10.375], [-4.645, -4.434, -10.377], [-3.011, -8.899, -9.853], [-0.057, -8.906, -9.823], [-1.533, -0.838, -9.789], [-3.11, -3.549, -9.776], [0.01, -3.562, -9.742], [1.523, -6.176, -9.756], [-1.552, -6.207, -9.691], [-4.625, -0.918, -9.698], [-3.078, -8.879, -7.917], [0.011, -8.881, -7.904], [-1.539, -0.868, -7.883], [-3.083, -3.548, -7.872], [1.533, -6.214, -7.869], [-0.01, -3.553, -7.853], [-1.547, -6.214, -7.835], [-4.612, -0.894, -7.829], [1.543, -7.997, -7.264], [-1.539, -8.005, -7.257], [-1.545, -2.65, -7.248], [-3.079, -10.646, -7.247], [0.004, -10.649, -7.242], [-3.086, -5.319, -7.23], [-4.62, -2.666, -7.224], [-0.003, -5.324, -7.225], [-1.538, -7.996, -5.355], [-3.08, -5.324, -5.34], [-4.617, -2.664, -5.334], [1.54, -7.99, -5.357], [-0.002, -5.327, -5.337], [-1.542, -2.656, -5.348], [-3.075, 0.008, -5.345], [-0.002, 0.008, -5.348], [-3.078, -8.879, -4.724], [1.537, -6.218, -4.72], [-0.004, -3.549, -4.719], [0.002, -8.878, -4.724], [-1.541, -6.219, -4.723], [-3.078, -3.548, -4.717], [-4.616, -0.882, -4.723], [-1.539, -0.882, -4.722], [-3.077, -8.882, -2.831], [1.538, -6.217, -2.831], [0.0, -3.553, -2.831], [0.0, -8.882, -2.831], [-1.538, -6.217, -2.831], [-3.077, -3.553, -2.831], [-4.615, -0.888, -2.831], [-1.538, -0.888, -2.831], [1.538, -9.77, -2.204], [0.0, -7.105, -2.204], [-1.538, -4.441, -2.204], [-1.538, -9.77, -2.204], [-3.077, -7.105, -2.204], [-4.615, -4.441, -2.204], [0.0, -1.776, -2.204], [-3.077, -1.776, -2.204], [1.538, -9.77, -0.317], [0.0, -7.105, -0.317], [-1.538, -4.441, -0.317], [-1.538, -9.77, -0.317], [-3.077, -7.105, -0.317], [-4.615, -4.441, -0.317], [0.0, -1.776, -0.317], [-3.077, -1.776, -0.317], [-1.538, -7.993, 0.314], [-3.077, -5.329, 0.314], [-4.615, -2.664, 0.314], [1.538, -7.993, 0.314], [0.0, -5.329, 0.314], [-1.538, -2.664, 0.314], [-3.077, 0.0, 0.314], [0.0, 0.0, 0.314], [-1.538, -7.993, 2.206], [-3.077, -5.329, 2.206], [-4.615, -2.664, 2.206], [1.538, -7.993, 2.206], [0.0, -5.329, 2.206], [-1.538, -2.664, 2.206], [-3.077, 0.0, 2.206], [0.0, 0.0, 2.206], [1.538, -9.77, 2.831], [0.0, -7.105, 2.831], [-1.538, -4.441, 2.831], [-1.538, -9.77, 2.831], [-3.077, -7.105, 2.831], [-4.615, -4.441, 2.831], [0.0, -1.776, 2.831], [-3.077, -1.776, 2.831], [1.534, -9.776, 4.719], [0.001, -7.106, 4.724], [-1.534, -4.443, 4.713], [-1.542, -9.765, 4.725], [-3.08, -7.108, 4.722], [-4.609, -4.444, 4.732], [0.002, -1.78, 4.718], [-3.075, -1.777, 4.721], [-3.091, -8.883, 5.35], [1.54, -6.222, 5.36], [-0.0, -3.556, 5.346], [0.004, -8.881, 5.349], [-1.542, -6.216, 5.341], [-3.062, -3.553, 5.346], [-4.616, -0.884, 5.339], [-1.534, -0.895, 5.347], [-4.615, -0.886, 7.222], [0.0, -8.885, 7.24], [-1.546, -6.221, 7.225], [0.005, -3.563, 7.238], [-3.106, -8.886, 7.246], [-3.045, -3.552, 7.24], [-1.529, -0.899, 7.244], [1.539, -6.226, 7.266], [-4.597, -2.67, 7.822], [-1.557, -8.004, 7.835], [-3.072, -0.008, 7.852], [-0.011, -5.344, 7.871], [-6.151, -0.001, 7.871], [-3.073, -5.323, 7.876], [1.518, -7.997, 7.927], [-1.507, -2.662, 7.902], [-1.586, -8.013, 9.682], [-4.574, -2.682, 9.674], [-3.082, -0.026, 9.733], [-0.028, -5.367, 9.764], [-3.072, -10.662, 9.784], [-3.067, -5.308, 9.788], [1.49, -8.004, 9.899], [-1.467, -2.649, 9.868], [-4.603, -0.936, 10.369], [0.126, -3.619, 10.403], [-0.137, -8.948, 10.43], [-1.568, -6.284, 10.392], [-3.053, -3.509, 10.416], [-3.065, -8.886, 10.465], [1.532, -6.159, 10.458], [-1.545, -0.827, 10.436], [-3.984, -1.956, 12.569], [-1.961, -7.079, 12.628], [1.167, -7.853, 12.699], [-0.96, -2.628, 12.747], [-2.092, -9.979, 13.13], [-3.876, -4.773, 13.186], [-2.15, -0.039, 13.231], [-0.626, -5.338, 13.664], [-0.674, -1.146, 15.282], [0.844, -6.5, 15.417], [-3.757, -1.793, 15.489], [-2.266, -7.112, 15.486], [0.769, -9.368, 16.119], [-0.721, -3.964, 16.246], [-3.842, -4.613, 16.36], [-2.307, -9.936, 16.283], [-2.396, -5.759, 18.209], [-3.979, -0.452, 18.19], [-0.871, -1.011, 18.343], [0.662, -6.411, 18.399], [-2.504, -8.607, 19.086], [-3.992, -3.262, 19.079], [-0.891, -3.908, 19.22], [0.516, -9.26, 19.192], [0.546, -5.094, 21.113], [1.928, -10.301, 21.135], [-4.214, -0.306, 21.387], [-2.564, -5.594, 21.232]]}}, {"contact_face": "(010)", "contact_strains_percent": [6.3, -1.7], "area_angstrom2": 73.8, "formula": "C81Ga20Si83Y25", "electron_barrier_eV": 0.87, "hole_barrier_eV": 2.04, "interface_energy_J_per_m2": 1.58, "rough_electron_barrier_at_the_opposite_face_eV": 1.64, "k_mesh": [4, 4, 1], "largest_force_eV_per_angstrom": 0.102, "relaxation_settled": true, "thickest_mixed_layer_angstrom": 0.2, "contact_atoms": 45, "contact_atoms_over_3.6_angstrom_from_the_semiconductors": 30, "structure_from_the_learned_potential": {"lattice_angstrom": [[9.23, 0.0, 0.0], [-4.615, 7.993, 0.0], [-3.898, 0.419, 38.719]], "species": ["Y", "Y", "Y", "Y", "Y", "Y", "Ga", "Y", "Y", "Y", "C", "C", "C", "C", "C", "C", "C", "C", "C", "Si", "Si", "Si", "Si", "Si", "Si", "Si", "Si", "Si", "C", "C", "C", "C", "C", "C", "C", "C", "C", "Si", "Si", "Si", "Si", "Si", "Si", "Si", "Si", "Si", "C", "C", "C", "C", "C", "C", "C", "C", "C", "Si", "Si", "Si", "Si", "Si", "Si", "Si", "Si", "Si", "C", "C", "C", "C", "C", "C", "C", "C", "C", "Si", "Si", "Si", "Si", "Si", "Si", "Si", "Si", "Si", "C", "C", "C", "C", "C", "C", "C", "C", "C", "Si", "Si", "Si", "Si", "Si", "Si", "Si", "Si", "Si", "C", "C", "C", "C", "C", "C", "C", "C", "C", "Si", "Si", "Si", "Si", "Si", "Si", "Si", "Si", "Si", "C", "C", "C", "C", "C", "C", "C", "C", "C", "Si", "Si", "Si", "Si", "Si", "Si", "Si", "Si", "Si", "C", "C", "C", "C", "C", "C", "C", "C", "C", "Si", "Si", "Si", "Si", "Si", "Si", "Si", "Si", "Si", "C", "C", "C", "C", "C", "C", "C", "C", "C", "Si", "Si", "Si", "Si", "Si", "Si", "Si", "Si", "Si", "Si", "Ga", "Si", "Ga", "Ga", "Y", "Y", "Y", "Y", "Y", "Y", "Y", "Y", "Ga", "Ga", "Ga", "Ga", "Ga", "Ga", "Ga", "Ga", "Y", "Y", "Y", "Y", "Y", "Y", "Y", "Y", "Ga", "Ga", "Ga", "Ga", "Ga", "Ga", "Ga", "Ga"], "cartesian_positions_angstrom": [[-1.896, 2.465, -15.071], [4.011, 0.548, -15.171], [-4.124, 6.506, -14.946], [1.672, 4.524, -14.892], [0.222, 1.675, -12.443], [-1.52, 4.694, -12.445], [4.771, 6.312, -12.257], [1.883, 7.7, -12.291], [4.531, 3.121, -12.296], [-1.67, 7.924, -12.039], [4.619, 0.89, -10.512], [-0.047, 3.525, -10.496], [6.146, 3.591, -10.45], [7.721, 0.861, -10.45], [-1.544, 6.204, -10.394], [1.525, 0.891, -10.393], [1.558, 6.243, -10.418], [3.109, 3.557, -10.42], [4.608, 6.213, -10.26], [1.538, 4.441, -9.933], [6.182, 1.794, -9.858], [3.069, 1.824, -9.779], [0.034, 7.075, -9.78], [-3.101, 7.091, -9.704], [3.083, 7.096, -9.722], [4.612, 4.451, -9.722], [-0.029, 1.78, -9.716], [-1.548, 4.412, -9.718], [1.531, 4.437, -7.937], [6.152, 1.776, -7.917], [3.084, 1.769, -7.88], [-0.003, 7.115, -7.88], [-3.072, 7.109, -7.831], [-1.542, 4.436, -7.844], [-0.006, 1.776, -7.844], [3.071, 7.11, -7.836], [4.617, 4.433, -7.837], [0.017, 5.326, -7.258], [1.544, 2.681, -7.258], [3.057, 5.317, -7.249], [6.149, 0.01, -7.247], [4.621, 2.656, -7.247], [3.083, 0.004, -7.234], [7.677, 2.656, -7.234], [-3.081, 5.327, -7.214], [4.611, 7.991, -7.214], [-0.001, 0.0, -5.331], [7.686, 2.662, -5.343], [6.153, 5.328, -5.331], [-1.537, 7.995, -5.342], [1.539, 2.666, -5.355], [0.002, 5.33, -5.355], [1.534, 7.998, -5.348], [4.617, 2.659, -5.348], [3.07, 5.326, -5.348], [3.072, 7.103, -4.723], [6.15, 1.775, -4.718], [4.61, 4.438, -4.723], [-3.075, 7.106, -4.716], [0.001, 1.779, -4.721], [-1.536, 4.441, -4.721], [0.001, 7.105, -4.723], [3.077, 1.778, -4.723], [1.537, 4.44, -4.723], [3.077, 7.105, -2.831], [6.153, 1.776, -2.831], [4.615, 4.441, -2.831], [-3.077, 7.105, -2.831], [0.0, 1.776, -2.831], [-1.538, 4.441, -2.831], [0.0, 7.105, -2.831], [3.077, 1.776, -2.831], [1.538, 4.441, -2.831], [1.538, 6.217, -2.204], [4.615, 0.888, -2.204], [3.077, 3.553, -2.204], [4.615, 6.217, -2.204], [7.692, 0.888, -2.204], [6.153, 3.553, -2.204], [-1.538, 6.217, -2.204], [1.538, 0.888, -2.204], [0.0, 3.553, -2.204], [1.538, 6.217, -0.317], [4.615, 0.888, -0.317], [3.077, 3.553, -0.317], [4.615, 6.217, -0.317], [7.692, 0.888, -0.317], [6.153, 3.553, -0.317], [-1.538, 6.217, -0.317], [1.538, 0.888, -0.317], [0.0, 3.553, -0.317], [0.0, 0.0, 0.314], [7.692, 2.664, 0.314], [6.153, 5.329, 0.314], [-1.538, 7.993, 0.314], [1.538, 2.664, 0.314], [0.0, 5.329, 0.314], [1.538, 7.993, 0.314], [4.615, 2.664, 0.314], [3.077, 5.329, 0.314], [0.0, 0.0, 2.206], [7.692, 2.664, 2.206], [6.153, 5.329, 2.206], [-1.538, 7.993, 2.206], [1.538, 2.664, 2.206], [0.0, 5.329, 2.206], [1.538, 7.993, 2.206], [4.615, 2.664, 2.206], [3.077, 5.329, 2.206], [1.538, 6.217, 2.831], [4.615, 0.888, 2.831], [3.077, 3.553, 2.831], [4.615, 6.217, 2.831], [7.692, 0.888, 2.831], [6.153, 3.553, 2.831], [-1.538, 6.217, 2.831], [1.538, 0.888, 2.831], [0.0, 3.553, 2.831], [1.545, 6.222, 4.721], [4.613, 0.888, 4.715], [3.083, 3.557, 4.721], [4.611, 6.216, 4.733], [7.687, 0.89, 4.728], [6.152, 3.549, 4.728], [-1.54, 6.221, 4.726], [1.54, 0.885, 4.726], [-0.001, 3.553, 4.722], [3.077, 7.114, 5.358], [6.141, 1.77, 5.352], [4.622, 4.438, 5.359], [-3.085, 7.101, 5.352], [0.001, 1.772, 5.339], [-1.542, 4.444, 5.34], [0.007, 7.108, 5.336], [3.082, 1.782, 5.335], [1.542, 4.443, 5.331], [1.547, 4.447, 7.212], [3.082, 1.786, 7.224], [0.011, 7.107, 7.224], [0.001, 1.772, 7.233], [-1.543, 4.445, 7.234], [6.127, 1.762, 7.26], [-3.09, 7.099, 7.264], [4.632, 4.437, 7.273], [3.081, 7.123, 7.273], [-1.534, 7.997, 7.804], [7.674, 2.655, 7.814], [1.544, 2.673, 7.828], [0.009, 5.332, 7.828], [3.083, 5.333, 7.848], [0.003, 0.015, 7.904], [-3.064, 5.327, 7.906], [4.602, 2.664, 7.907], [1.532, 7.984, 7.907], [-1.54, 7.995, 9.655], [7.646, 2.639, 9.669], [1.547, 2.684, 9.707], [0.021, 5.331, 9.709], [3.097, 5.341, 9.715], [4.585, 2.672, 9.878], [1.53, 7.965, 9.88], [0.015, 0.042, 9.907], [-3.035, 5.321, 9.909], [-1.432, 4.36, 10.333], [-0.019, 1.91, 10.334], [1.561, 4.454, 10.374], [-0.074, 7.085, 10.394], [3.019, 1.726, 10.394], [-3.007, 7.146, 10.453], [3.11, 7.053, 10.456], [4.584, 4.496, 10.459], [6.158, 1.78, 10.472], [-0.493, 3.276, 12.412], [3.108, 0.016, 12.48], [3.883, 5.807, 12.643], [1.589, 4.476, 12.785], [6.652, 2.072, 12.817], [-2.545, 5.24, 12.97], [0.191, 0.522, 12.979], [1.302, 7.336, 13.087], [3.918, 2.792, 13.087], [0.622, 3.917, 15.397], [4.066, 5.905, 15.517], [-1.617, 7.952, 15.539], [6.496, 1.98, 15.627], [0.121, 0.916, 16.088], [-2.229, 4.983, 16.093], [3.564, 2.929, 16.148], [1.235, 6.956, 16.152], [3.0, 7.938, 17.799], [5.288, 3.964, 17.806], [1.826, 1.94, 17.774], [-0.49, 5.951, 17.787], [-1.037, 2.968, 18.453], [-3.374, 6.938, 18.463], [2.38, 4.941, 18.449], [4.711, 0.948, 18.498], [2.946, 7.921, 20.849], [5.272, 3.944, 20.869], [1.818, 1.949, 20.799], [-0.523, 5.922, 20.868], [-1.127, 2.945, 21.516], [-3.402, 6.89, 21.524], [2.376, 4.951, 21.53], [4.702, 0.923, 21.544], [6.425, 1.953, 23.268], [4.122, 5.934, 23.271], [0.62, 3.946, 23.162], [-1.667, 7.906, 23.166]]}, "structure_relaxed_in_r2scan": {"lattice_angstrom": [[9.23, 0.0, 0.0], [-4.615, 7.993, 0.0], [-4.024, 0.339, 38.696]], "species": ["Y", "Y", "Y", "Y", "Y", "Y", "Ga", "Y", "Y", "Y", "C", "C", "C", "C", "C", "C", "C", "C", "C", "Si", "Si", "Si", "Si", "Si", "Si", "Si", "Si", "Si", "C", "C", "C", "C", "C", "C", "C", "C", "C", "Si", "Si", "Si", "Si", "Si", "Si", "Si", "Si", "Si", "C", "C", "C", "C", "C", "C", "C", "C", "C", "Si", "Si", "Si", "Si", "Si", "Si", "Si", "Si", "Si", "C", "C", "C", "C", "C", "C", "C", "C", "C", "Si", "Si", "Si", "Si", "Si", "Si", "Si", "Si", "Si", "C", "C", "C", "C", "C", "C", "C", "C", "C", "Si", "Si", "Si", "Si", "Si", "Si", "Si", "Si", "Si", "C", "C", "C", "C", "C", "C", "C", "C", "C", "Si", "Si", "Si", "Si", "Si", "Si", "Si", "Si", "Si", "C", "C", "C", "C", "C", "C", "C", "C", "C", "Si", "Si", "Si", "Si", "Si", "Si", "Si", "Si", "Si", "C", "C", "C", "C", "C", "C", "C", "C", "C", "Si", "Si", "Si", "Si", "Si", "Si", "Si", "Si", "Si", "C", "C", "C", "C", "C", "C", "C", "C", "C", "Si", "Si", "Si", "Si", "Si", "Si", "Si", "Si", "Si", "Si", "Ga", "Si", "Ga", "Ga", "Y", "Y", "Y", "Y", "Y", "Y", "Y", "Y", "Ga", "Ga", "Ga", "Ga", "Ga", "Ga", "Ga", "Ga", "Y", "Y", "Y", "Y", "Y", "Y", "Y", "Y", "Ga", "Ga", "Ga", "Ga", "Ga", "Ga", "Ga", "Ga"], "cartesian_positions_angstrom": [[-1.798, 2.52, -15.099], [4.167, 0.639, -15.145], [-4.024, 6.548, -14.923], [1.836, 4.614, -14.793], [0.162, 1.665, -12.398], [-1.567, 4.62, -12.397], [4.691, 6.259, -12.297], [1.84, 7.812, -12.23], [4.591, 3.028, -12.246], [-1.706, 7.894, -12.038], [4.626, 0.893, -10.506], [-0.05, 3.522, -10.476], [6.158, 3.591, -10.448], [7.73, 0.874, -10.446], [-1.538, 6.197, -10.394], [1.523, 0.896, -10.393], [1.546, 6.24, -10.435], [3.098, 3.549, -10.437], [4.609, 6.214, -10.286], [1.535, 4.44, -9.93], [6.19, 1.799, -9.835], [3.068, 1.821, -9.782], [0.032, 7.076, -9.78], [-3.113, 7.083, -9.71], [3.089, 7.09, -9.737], [4.607, 4.457, -9.74], [-0.026, 1.789, -9.698], [-1.541, 4.411, -9.698], [1.532, 4.438, -7.938], [6.154, 1.778, -7.905], [3.082, 1.768, -7.881], [-0.004, 7.114, -7.88], [-3.073, 7.108, -7.837], [-1.541, 4.438, -7.838], [-0.003, 1.776, -7.838], [3.068, 7.11, -7.849], [4.614, 4.432, -7.85], [0.018, 5.327, -7.259], [1.546, 2.683, -7.26], [3.057, 5.318, -7.259], [6.147, 0.007, -7.25], [4.618, 2.657, -7.25], [3.081, 0.003, -7.236], [7.68, 2.658, -7.23], [-3.084, 5.326, -7.223], [4.608, 7.989, -7.222], [-0.002, -0.001, -5.333], [7.687, 2.662, -5.339], [6.15, 5.329, -5.334], [-1.538, 7.994, -5.339], [1.539, 2.666, -5.352], [0.002, 5.33, -5.352], [1.534, 7.998, -5.349], [4.616, 2.659, -5.349], [3.072, 5.327, -5.351], [3.071, 7.104, -4.725], [6.15, 1.774, -4.719], [4.61, 4.437, -4.725], [-3.076, 7.106, -4.718], [0.001, 1.777, -4.723], [-1.538, 4.442, -4.723], [-0.0, 7.106, -4.724], [3.077, 1.777, -4.724], [1.538, 4.441, -4.726], [3.077, 7.105, -2.831], [6.153, 1.776, -2.831], [4.615, 4.441, -2.831], [-3.077, 7.105, -2.831], [0.0, 1.776, -2.831], [-1.538, 4.441, -2.831], [0.0, 7.105, -2.831], [3.077, 1.776, -2.831], [1.538, 4.441, -2.831], [1.538, 6.217, -2.204], [4.615, 0.888, -2.204], [3.077, 3.553, -2.204], [4.615, 6.217, -2.204], [7.692, 0.888, -2.204], [6.153, 3.553, -2.204], [-1.538, 6.217, -2.204], [1.538, 0.888, -2.204], [0.0, 3.553, -2.204], [1.538, 6.217, -0.317], [4.615, 0.888, -0.317], [3.077, 3.553, -0.317], [4.615, 6.217, -0.317], [7.692, 0.888, -0.317], [6.153, 3.553, -0.317], [-1.538, 6.217, -0.317], [1.538, 0.888, -0.317], [0.0, 3.553, -0.317], [0.0, 0.0, 0.314], [7.692, 2.664, 0.314], [6.153, 5.329, 0.314], [-1.538, 7.993, 0.314], [1.538, 2.664, 0.314], [0.0, 5.329, 0.314], [1.538, 7.993, 0.314], [4.615, 2.664, 0.314], [3.077, 5.329, 0.314], [0.0, 0.0, 2.206], [7.692, 2.664, 2.206], [6.153, 5.329, 2.206], [-1.538, 7.993, 2.206], [1.538, 2.664, 2.206], [0.0, 5.329, 2.206], [1.538, 7.993, 2.206], [4.615, 2.664, 2.206], [3.077, 5.329, 2.206], [1.538, 6.217, 2.831], [4.615, 0.888, 2.831], [3.077, 3.553, 2.831], [4.615, 6.217, 2.831], [7.692, 0.888, 2.831], [6.153, 3.553, 2.831], [-1.538, 6.217, 2.831], [1.538, 0.888, 2.831], [0.0, 3.553, 2.831], [1.543, 6.22, 4.721], [4.613, 0.888, 4.714], [3.082, 3.557, 4.721], [4.611, 6.216, 4.728], [7.688, 0.89, 4.725], [6.153, 3.55, 4.725], [-1.54, 6.221, 4.725], [1.54, 0.886, 4.724], [-0.001, 3.553, 4.723], [3.078, 7.114, 5.356], [6.143, 1.771, 5.349], [4.622, 4.44, 5.356], [-3.086, 7.101, 5.352], [0.001, 1.772, 5.343], [-1.542, 4.446, 5.343], [0.006, 7.108, 5.338], [3.081, 1.783, 5.338], [1.541, 4.443, 5.339], [1.544, 4.447, 7.221], [3.08, 1.787, 7.221], [0.006, 7.108, 7.222], [0.001, 1.774, 7.232], [-1.541, 4.446, 7.232], [6.134, 1.766, 7.25], [-3.092, 7.099, 7.255], [4.626, 4.441, 7.262], [3.081, 7.12, 7.264], [-1.541, 7.997, 7.815], [7.679, 2.66, 7.827], [1.543, 2.671, 7.846], [0.006, 5.335, 7.845], [3.082, 5.335, 7.861], [0.003, 0.015, 7.906], [-3.066, 5.326, 7.904], [4.604, 2.667, 7.901], [1.532, 7.984, 7.901], [-1.549, 7.997, 9.654], [7.66, 2.649, 9.675], [1.548, 2.685, 9.726], [0.016, 5.336, 9.727], [3.095, 5.344, 9.728], [4.598, 2.672, 9.845], [1.529, 7.978, 9.854], [0.011, 0.037, 9.879], [-3.044, 5.323, 9.875], [-1.448, 4.374, 10.363], [-0.014, 1.896, 10.364], [1.564, 4.46, 10.386], [-0.078, 7.103, 10.391], [3.036, 1.731, 10.4], [-3.021, 7.138, 10.462], [3.102, 7.069, 10.463], [4.592, 4.484, 10.468], [6.163, 1.786, 10.453], [-0.475, 3.3, 12.461], [3.16, 0.058, 12.47], [3.918, 5.794, 12.71], [1.6, 4.48, 12.808], [6.666, 2.075, 12.821], [-2.554, 5.231, 13.012], [0.175, 0.493, 12.964], [1.342, 7.345, 13.111], [3.932, 2.81, 13.16], [0.609, 3.918, 15.402], [4.077, 5.923, 15.515], [-1.607, 7.959, 15.577], [6.49, 1.971, 15.628], [0.132, 0.934, 16.121], [-2.214, 4.983, 16.149], [3.554, 2.935, 16.206], [1.225, 6.939, 16.189], [3.01, 7.931, 17.799], [5.291, 3.962, 17.827], [1.835, 1.928, 17.81], [-0.487, 5.96, 17.824], [-1.035, 2.951, 18.467], [-3.377, 6.928, 18.489], [2.393, 4.939, 18.455], [4.738, 0.952, 18.514], [2.95, 7.921, 20.845], [5.277, 3.938, 20.877], [1.817, 1.941, 20.802], [-0.505, 5.916, 20.876], [-1.155, 2.929, 21.503], [-3.422, 6.866, 21.525], [2.383, 4.966, 21.511], [4.713, 0.923, 21.55], [6.455, 1.924, 23.324], [4.131, 5.939, 23.321], [0.619, 3.935, 23.129], [-1.665, 7.879, 23.163]]}}, {"contact_face": "(001)", "contact_strains_percent": [-1.7, -5.5], "area_angstrom2": 65.6, "formula": "C72Ga22Si74Y25", "electron_barrier_eV": 0.98, "hole_barrier_eV": 1.92, "interface_energy_J_per_m2": 1.62, "rough_electron_barrier_at_the_opposite_face_eV": 1.67, "k_mesh": [4, 4, 1], "largest_force_eV_per_angstrom": 0.114, "relaxation_settled": true, "thickest_mixed_layer_angstrom": 0.1, "contact_atoms": 47, "contact_atoms_over_3.6_angstrom_from_the_semiconductors": 33, "structure_from_the_learned_potential": {"lattice_angstrom": [[-1.538, 7.993, 0.0], [-7.692, -2.664, 0.0], [-4.367, 2.623, 40.053]], "species": ["Y", "Y", "Y", "Ga", "Ga", "Ga", "Ga", "Ga", "Y", "Y", "Y", "Y", "C", "C", "C", "C", "C", "C", "C", "C", "Si", "Si", "Si", "Si", "Si", "Si", "Si", "Si", "C", "C", "C", "C", "C", "C", "C", "C", "Si", "Si", "Si", "Si", "Si", "Si", "Si", "Si", "C", "C", "C", "C", "C", "C", "C", "C", "Si", "Si", "Si", "Si", "Si", "Si", "Si", "Si", "C", "C", "C", "C", "C", "C", "C", "C", "Si", "Si", "Si", "Si", "Si", "Si", "Si", "Si", "C", "C", "C", "C", "C", "C", "C", "C", "Si", "Si", "Si", "Si", "Si", "Si", "Si", "Si", "C", "C", "C", "C", "C", "C", "C", "C", "Si", "Si", "Si", "Si", "Si", "Si", "Si", "Si", "C", "C", "C", "C", "C", "C", "C", "C", "Si", "Si", "Si", "Si", "Si", "Si", "Si", "Si", "C", "C", "C", "C", "C", "C", "C", "C", "Si", "Si", "Si", "Si", "Si", "Si", "Si", "Si", "C", "C", "C", "C", "C", "C", "C", "C", "Si", "Si", "Si", "Si", "Si", "Si", "Si", "Si", "Si", "Y", "Y", "Ga", "Ga", "Si", "Y", "Ga", "Ga", "Ga", "Y", "Y", "Y", "Y", "Y", "Y", "Ga", "Ga", "Ga", "Ga", "Ga", "Ga", "Y", "Y", "Y", "Y", "Y", "Y", "Ga", "Ga", "Ga", "Ga", "Ga", "Ga", "Y", "Y", "Y"], "cartesian_positions_angstrom": [[-2.871, 6.316, -14.729], [-6.9, -0.666, -14.728], [-4.947, 2.859, -14.717], [-1.771, 3.425, -14.571], [-3.847, -0.166, -14.569], [-7.585, 4.381, -14.504], [-5.478, 0.508, -12.492], [-3.174, 4.498, -12.494], [-2.789, 1.619, -12.47], [-7.788, 2.3, -12.306], [-5.883, 5.601, -12.31], [-9.207, 5.316, -11.977], [-3.06, 3.544, -10.456], [-4.6, 0.874, -10.455], [-6.187, 3.57, -10.452], [-1.537, 0.885, -10.422], [-1.516, 6.223, -10.381], [-6.149, -1.801, -10.38], [-7.686, 0.923, -10.362], [-4.644, 6.192, -10.362], [-6.133, 1.802, -9.811], [-4.63, 4.407, -9.812], [-7.683, -0.821, -9.776], [-3.132, 7.061, -9.776], [-1.542, 4.444, -9.765], [-4.621, -0.891, -9.763], [-3.068, 1.767, -9.746], [-7.661, 4.42, -9.706], [-6.146, 1.782, -7.885], [-4.617, 4.429, -7.886], [-7.692, -0.891, -7.872], [-3.076, 7.105, -7.872], [-3.084, 1.779, -7.868], [-1.546, 4.44, -7.863], [-4.619, -0.883, -7.862], [-7.69, 4.438, -7.83], [-3.085, 5.324, -7.245], [-6.155, 0.007, -7.244], [-6.146, 5.329, -7.239], [-7.69, 2.656, -7.239], [-7.695, -2.664, -7.239], [-4.626, 2.669, -7.238], [-3.079, -0.007, -7.239], [-1.535, 2.667, -7.239], [-6.156, 0.002, -5.346], [-7.692, 2.66, -5.343], [-3.077, 0.002, -5.346], [-4.616, 2.664, -5.343], [-6.151, 5.33, -5.342], [-0.003, 0.001, -5.343], [-1.541, 2.662, -5.346], [-3.08, 5.329, -5.346], [-7.693, -0.888, -4.722], [-1.541, 4.44, -4.724], [-4.616, -0.887, -4.723], [-6.154, 1.776, -4.721], [-7.692, 4.44, -4.725], [-3.078, 7.105, -4.722], [-3.078, 1.776, -4.721], [-4.615, 4.441, -4.721], [-7.692, -0.888, -2.831], [-1.538, 4.441, -2.831], [-4.615, -0.888, -2.831], [-6.153, 1.776, -2.831], [-7.692, 4.441, -2.831], [-3.077, 7.105, -2.831], [-3.077, 1.776, -2.831], [-4.615, 4.441, -2.831], [-1.538, 0.888, -2.204], [-3.077, 3.553, -2.204], [-6.153, -1.776, -2.204], [-7.692, 0.888, -2.204], [-1.538, 6.217, -2.204], [-4.615, 6.217, -2.204], [-4.615, 0.888, -2.204], [-6.153, 3.553, -2.204], [-1.538, 0.888, -0.317], [-3.077, 3.553, -0.317], [-6.153, -1.776, -0.317], [-7.692, 0.888, -0.317], [-1.538, 6.217, -0.317], [-4.615, 6.217, -0.317], [-4.615, 0.888, -0.317], [-6.153, 3.553, -0.317], [-6.153, 0.0, 0.314], [-7.692, 2.664, 0.314], [-3.077, 0.0, 0.314], [-4.615, 2.664, 0.314], [-6.153, 5.329, 0.314], [0.0, 0.0, 0.314], [-1.538, 2.664, 0.314], [-3.077, 5.329, 0.314], [-6.153, 0.0, 2.206], [-7.692, 2.664, 2.206], [-3.077, 0.0, 2.206], [-4.615, 2.664, 2.206], [-6.153, 5.329, 2.206], [0.0, 0.0, 2.206], [-1.538, 2.664, 2.206], [-3.077, 5.329, 2.206], [-1.538, 0.888, 2.831], [-3.077, 3.553, 2.831], [-6.153, -1.776, 2.831], [-7.692, 0.888, 2.831], [-1.538, 6.217, 2.831], [-4.615, 6.217, 2.831], [-4.615, 0.888, 2.831], [-6.153, 3.553, 2.831], [-1.53, 0.883, 4.734], [-3.079, 3.546, 4.716], [-6.152, -1.768, 4.724], [-7.697, 0.884, 4.727], [-1.546, 6.215, 4.725], [-4.613, 6.224, 4.727], [-4.609, 0.895, 4.715], [-6.158, 3.556, 4.722], [-7.688, -0.89, 5.368], [-1.551, 4.434, 5.342], [-4.612, -0.872, 5.342], [-6.153, 1.772, 5.33], [-7.704, 4.448, 5.333], [-3.075, 7.104, 5.371], [-3.067, 1.77, 5.35], [-4.61, 4.443, 5.331], [-6.153, 1.769, 7.214], [-7.708, 4.451, 7.219], [-4.609, 4.445, 7.217], [-4.61, -0.858, 7.233], [-1.56, 4.429, 7.234], [-3.057, 1.765, 7.246], [-7.685, -0.889, 7.288], [-3.072, 7.102, 7.295], [-6.156, 5.351, 7.781], [-7.706, 2.658, 7.79], [-4.604, 2.656, 7.811], [-6.145, 0.01, 7.893], [-3.082, 5.319, 7.898], [-1.536, 2.665, 7.904], [-3.072, 0.002, 7.915], [-9.23, 5.331, 7.924], [-6.164, 5.364, 9.629], [-7.717, 2.652, 9.642], [-4.606, 2.652, 9.672], [-1.528, 2.669, 9.816], [-3.072, -0.008, 9.846], [-6.139, 0.016, 9.853], [-3.098, 5.305, 9.862], [-9.218, 5.316, 9.893], [-4.724, 4.397, 10.278], [-7.614, 4.393, 10.27], [-6.17, 1.865, 10.308], [-4.609, -0.936, 10.421], [-1.496, 4.458, 10.437], [-3.099, 1.802, 10.472], [-7.69, -0.852, 10.52], [-3.099, 7.08, 10.552], [-6.351, 3.795, 12.215], [-9.077, 5.329, 12.805], [-3.535, 4.724, 12.861], [-8.327, 2.153, 12.911], [-2.5, 1.724, 12.914], [-6.069, 6.23, 12.922], [-5.629, 0.908, 12.941], [-3.984, 2.436, 14.968], [-1.92, 5.94, 14.976], [-5.995, -1.193, 14.976], [-2.924, -0.484, 15.01], [-6.577, 3.852, 15.038], [-0.925, 2.933, 15.104], [-7.634, -2.605, 17.079], [-5.585, 0.98, 17.058], [-3.555, 4.525, 17.072], [-2.603, 1.606, 17.111], [-8.246, 2.475, 17.083], [-6.15, 6.047, 17.059], [-3.969, 2.394, 19.185], [-1.913, 5.944, 19.182], [-6.012, -1.158, 19.158], [-6.584, 3.91, 19.152], [-3.001, -0.538, 19.172], [-0.943, 3.02, 19.172], [-7.644, -2.582, 21.27], [-5.604, 0.972, 21.279], [-3.554, 4.524, 21.282], [-2.582, 1.597, 21.257], [-8.214, 2.488, 21.268], [-6.171, 6.033, 21.265], [-3.96, 2.39, 23.354], [-1.893, 5.951, 23.344], [-6.01, -1.178, 23.345], [-6.601, 3.917, 23.428], [-3.012, -0.51, 23.361], [-0.973, 3.023, 23.363]]}, "structure_relaxed_in_r2scan": {"lattice_angstrom": [[-1.538, 7.993, 0.0], [-7.692, -2.664, 0.0], [-4.396, 2.636, 40.016]], "species": ["Y", "Y", "Y", "Ga", "Ga", "Ga", "Ga", "Ga", "Y", "Y", "Y", "Y", "C", "C", "C", "C", "C", "C", "C", "C", "Si", "Si", "Si", "Si", "Si", "Si", "Si", "Si", "C", "C", "C", "C", "C", "C", "C", "C", "Si", "Si", "Si", "Si", "Si", "Si", "Si", "Si", "C", "C", "C", "C", "C", "C", "C", "C", "Si", "Si", "Si", "Si", "Si", "Si", "Si", "Si", "C", "C", "C", "C", "C", "C", "C", "C", "Si", "Si", "Si", "Si", "Si", "Si", "Si", "Si", "C", "C", "C", "C", "C", "C", "C", "C", "Si", "Si", "Si", "Si", "Si", "Si", "Si", "Si", "C", "C", "C", "C", "C", "C", "C", "C", "Si", "Si", "Si", "Si", "Si", "Si", "Si", "Si", "C", "C", "C", "C", "C", "C", "C", "C", "Si", "Si", "Si", "Si", "Si", "Si", "Si", "Si", "C", "C", "C", "C", "C", "C", "C", "C", "Si", "Si", "Si", "Si", "Si", "Si", "Si", "Si", "C", "C", "C", "C", "C", "C", "C", "C", "Si", "Si", "Si", "Si", "Si", "Si", "Si", "Si", "Si", "Y", "Y", "Ga", "Ga", "Si", "Y", "Ga", "Ga", "Ga", "Y", "Y", "Y", "Y", "Y", "Y", "Ga", "Ga", "Ga", "Ga", "Ga", "Ga", "Y", "Y", "Y", "Y", "Y", "Y", "Ga", "Ga", "Ga", "Ga", "Ga", "Ga", "Y", "Y", "Y"], "cartesian_positions_angstrom": [[-2.85, 6.302, -14.763], [-6.881, -0.679, -14.762], [-4.931, 2.851, -14.714], [-1.775, 3.411, -14.567], [-3.837, -0.161, -14.565], [-7.573, 4.376, -14.541], [-5.474, 0.502, -12.51], [-3.169, 4.502, -12.506], [-2.814, 1.632, -12.433], [-7.802, 2.303, -12.268], [-5.897, 5.611, -12.269], [-9.23, 5.326, -11.969], [-3.057, 3.555, -10.464], [-4.607, 0.869, -10.465], [-6.186, 3.571, -10.468], [-1.541, 0.889, -10.411], [-1.512, 6.222, -10.378], [-6.145, -1.802, -10.379], [-7.686, 0.915, -10.353], [-4.636, 6.198, -10.354], [-6.133, 1.799, -9.812], [-4.625, 4.411, -9.812], [-7.681, -0.827, -9.769], [-3.125, 7.065, -9.768], [-1.545, 4.436, -9.755], [-4.614, -0.88, -9.756], [-3.078, 1.776, -9.738], [-7.66, 4.422, -9.708], [-6.144, 1.784, -7.887], [-4.617, 4.426, -7.887], [-7.692, -0.89, -7.87], [-3.075, 7.106, -7.869], [-3.085, 1.78, -7.868], [-1.547, 4.442, -7.861], [-4.621, -0.882, -7.861], [-7.688, 4.438, -7.831], [-3.085, 5.326, -7.247], [-6.155, 0.008, -7.246], [-6.146, 5.328, -7.24], [-7.688, 2.658, -7.24], [-7.692, -2.664, -7.239], [-4.625, 2.669, -7.238], [-3.077, -0.005, -7.242], [-1.534, 2.667, -7.242], [-6.155, 0.002, -5.346], [-7.691, 2.66, -5.342], [-3.077, 0.002, -5.345], [-4.616, 2.664, -5.341], [-6.149, 5.33, -5.342], [-0.001, 0.0, -5.341], [-1.541, 2.663, -5.345], [-3.079, 5.329, -5.346], [-7.692, -0.889, -4.723], [-1.54, 4.441, -4.724], [-4.616, -0.887, -4.724], [-6.154, 1.775, -4.72], [-7.69, 4.44, -4.725], [-3.077, 7.105, -4.723], [-3.078, 1.777, -4.722], [-4.614, 4.442, -4.72], [-7.692, -0.888, -2.831], [-1.538, 4.441, -2.831], [-4.615, -0.888, -2.831], [-6.153, 1.776, -2.831], [-7.692, 4.441, -2.831], [-3.077, 7.105, -2.831], [-3.077, 1.776, -2.831], [-4.615, 4.441, -2.831], [-1.538, 0.888, -2.204], [-3.077, 3.553, -2.204], [-6.153, -1.776, -2.204], [-7.692, 0.888, -2.204], [-1.538, 6.217, -2.204], [-4.615, 6.217, -2.204], [-4.615, 0.888, -2.204], [-6.153, 3.553, -2.204], [-1.538, 0.888, -0.317], [-3.077, 3.553, -0.317], [-6.153, -1.776, -0.317], [-7.692, 0.888, -0.317], [-1.538, 6.217, -0.317], [-4.615, 6.217, -0.317], [-4.615, 0.888, -0.317], [-6.153, 3.553, -0.317], [-6.153, 0.0, 0.314], [-7.692, 2.664, 0.314], [-3.077, 0.0, 0.314], [-4.615, 2.664, 0.314], [-6.153, 5.329, 0.314], [0.0, 0.0, 0.314], [-1.538, 2.664, 0.314], [-3.077, 5.329, 0.314], [-6.153, 0.0, 2.206], [-7.692, 2.664, 2.206], [-3.077, 0.0, 2.206], [-4.615, 2.664, 2.206], [-6.153, 5.329, 2.206], [0.0, 0.0, 2.206], [-1.538, 2.664, 2.206], [-3.077, 5.329, 2.206], [-1.538, 0.888, 2.831], [-3.077, 3.553, 2.831], [-6.153, -1.776, 2.831], [-7.692, 0.888, 2.831], [-1.538, 6.217, 2.831], [-4.615, 6.217, 2.831], [-4.615, 0.888, 2.831], [-6.153, 3.553, 2.831], [-1.531, 0.885, 4.734], [-3.078, 3.546, 4.717], [-6.152, -1.767, 4.724], [-7.695, 0.884, 4.727], [-1.545, 6.215, 4.724], [-4.611, 6.223, 4.727], [-4.609, 0.895, 4.715], [-6.158, 3.556, 4.721], [-7.688, -0.889, 5.371], [-1.55, 4.434, 5.345], [-4.612, -0.872, 5.342], [-6.152, 1.773, 5.335], [-7.703, 4.449, 5.335], [-3.074, 7.105, 5.372], [-3.066, 1.771, 5.355], [-4.611, 4.442, 5.334], [-6.152, 1.771, 7.218], [-7.707, 4.452, 7.218], [-4.609, 4.443, 7.216], [-4.609, -0.862, 7.228], [-1.556, 4.432, 7.232], [-3.058, 1.768, 7.253], [-7.686, -0.89, 7.289], [-3.072, 7.104, 7.295], [-6.156, 5.35, 7.79], [-7.705, 2.662, 7.8], [-4.604, 2.658, 7.83], [-6.142, 0.008, 7.897], [-3.081, 5.319, 7.901], [-1.533, 2.67, 7.914], [-3.075, -0.001, 7.92], [-9.228, 5.33, 7.937], [-6.167, 5.368, 9.633], [-7.72, 2.664, 9.643], [-4.606, 2.658, 9.694], [-1.53, 2.683, 9.831], [-3.081, -0.004, 9.853], [-6.139, 0.024, 9.84], [-3.1, 5.307, 9.852], [-9.219, 5.325, 9.909], [-4.722, 4.409, 10.295], [-7.612, 4.398, 10.291], [-6.179, 1.874, 10.331], [-4.616, -0.935, 10.434], [-1.494, 4.474, 10.444], [-3.09, 1.802, 10.48], [-7.682, -0.832, 10.545], [-3.107, 7.075, 10.563], [-6.328, 3.782, 12.259], [-9.061, 5.313, 12.795], [-3.516, 4.68, 12.855], [-8.294, 2.209, 12.922], [-2.574, 1.633, 12.937], [-6.056, 6.195, 12.924], [-5.611, 0.934, 12.939], [-3.975, 2.433, 14.975], [-1.907, 5.924, 14.981], [-5.982, -1.193, 14.958], [-2.93, -0.496, 15.005], [-6.567, 3.864, 15.07], [-0.926, 2.925, 15.05], [-7.648, -2.607, 17.044], [-5.601, 0.982, 17.039], [-3.574, 4.526, 17.073], [-2.596, 1.598, 17.096], [-8.262, 2.46, 17.075], [-6.182, 6.062, 17.066], [-3.962, 2.389, 19.154], [-1.906, 5.928, 19.161], [-6.011, -1.163, 19.148], [-6.574, 3.899, 19.117], [-2.979, -0.543, 19.145], [-0.929, 2.995, 19.16], [-7.668, -2.579, 21.23], [-5.614, 0.976, 21.239], [-3.57, 4.526, 21.24], [-2.597, 1.597, 21.216], [-8.218, 2.502, 21.236], [-6.185, 6.019, 21.232], [-3.949, 2.381, 23.298], [-1.896, 5.957, 23.285], [-6.019, -1.183, 23.281], [-6.589, 3.904, 23.408], [-3.005, -0.529, 23.303], [-0.958, 3.022, 23.3]]}}], "notes_on_the_results": {"notes": ["the search could add or remove atoms at the chemical potentials given, as if from a reservoir, and the interface energy includes what that gained; had the two crystals been their only source, with pure elements left over, the same cells would give 1.95 J/m², or less if those elements reacted in turn"]}, "run_times": ["structure search with the learned potential PET-MAD, 3 runs (182 to 209 atoms): 579 to 962 s each on 16 vCPUs (AMD EPYC, Intel Xeon).", "r²SCAN relaxation in our DFT code, 3 runs (182 to 209 atoms): 171 to 278 s each on 16 vCPUs (AMD EPYC).", "r²SCAN single point in our DFT code (182 atoms): 598 s on 16 vCPUs (AMD EPYC).", "r²SCAN single point in our DFT code, 2 runs (193 to 209 atoms): 223 to 355 s each on 16 vCPUs (AMD EPYC, Intel Xeon)."]}